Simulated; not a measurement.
{"formula": "Ti4Ni2O", "space_group": "Fd-3m", "property": "relaxed structure and ground state", "method": {"name": "LDA", "program": "dft", "in_general": "The crystal is relaxed with density functional theory in a plane-wave PAW code, using LDA, the local density approximation, with spin. DFT starts from a learned potential's guess (PET-MAD or PET-OMat) where that lies near the starting structure, and from the starting structure too where the guess goes far. A few collinear magnetic orders are tried wherever a moment survives, and the relaxation keeps the starting symmetry unless such an order lowers it. All this is at 0 K, for perfectly ordered crystals, without zero-point energy, spin–orbit coupling, a Hubbard U or long-range dispersion forces.", "caveats": ["Its PAW files were made for PBE, and in tests two programs' LDA formation energies typically differed by 0.01 eV per atom, and by 0.02 in oxides."]}, "structure": {"origin_choice": 2, "cell": {"a": 11.066}, "sites": [["Ti", "16c", 0, 0, 0], ["Ti", "48f", 0.4426, 0.125, 0.125], ["Ni", "32e", 0.2112, 0.2112, 0.2112], ["O", "16d", 0.5, 0.5, 0.5]], "relaxed_in": "LDA", "starting_structure": "a measured one from the Crystallography Open Database", "before_relaxation": {"space_group": "Fd-3m", "origin_choice": 2, "cell": {"a": 11.328}, "sites": [["Ti", "16c", 0, 0, 0], ["Ti", "48f", 0.437, 0.125, 0.125], ["Ni", "32e", 0.209, 0.209, 0.209], ["O", "16d", 0.5, 0.5, 0.5]]}}, "values": {"volume_Å3_per_atom": 12.1, "density_g_per_cm3": 6.37, "formation_energy_eV_per_atom": -1.214, "band_gap_eV": 0.0, "magnetic_order": "none"}, "measured": ["Measured at an unlisted temperature: a = 11.328 Å (Transactions of the Metallurgical Society of AIME 227, 674, 1963; COD 1527849). The relaxed volume is 6.8% smaller. In the measured cell, the relaxed fractional coordinates put every atom within 0.07 Å of its measured place."], "notes_on_the_results": {"notes": ["Relaxed Ti₄Ni₂O: space group Fd-3m, 28 atoms in the primitive cell, 12.10 Å³ per atom, 6.37 g/cm³", "Neighbours: Ti1 has 6 Ni at 2.41 Å and 6 Ti at 2.89 Å [icosahedron]. Ti2 has 2 O at 2.06 Å (144° apart), 4 Ni (2 at 2.57 and 2 at 2.89 Å) and 10 Ti (4 at 2.85, 2 at 2.89 and 4 at 2.96 Å). Ni has 9 Ti (3 at 2.41, 3 at 2.57 and 3 at 2.89 Å) and 3 Ni at 2.70 Å. O has 6 Ti at 2.06 Å [OTi₆ octahedron].", "Formation energy: −1.214 eV per atom, from ω-Ti (space group P6/mmm; LDA puts this form 24 meV per atom lower than hcp Ti), ferromagnetic fcc Ni (space group Fm-3m) and O₂ molecules.", "Magnetism: no moments. No lower state came from starting with parallel or opposed spins. The first, coarse run had moments, which died in the relaxation.", "Band gap (LDA): none, so it is a metal. The density of states at the Fermi level, averaged over about 0.1 eV, is 1.31 per eV per atom."]}, "run_times": {"this_calculation": ["LDA single point, 13 runs (28 atoms): from 16 s (5×5×5 k-mesh, light settings) to 2.5 min (5×5×5 k-mesh, spin-polarised, light settings) on 4 vCPUs (Intel Xeon), summing to 9.1 min.", "LDA single point, 7 runs (spin-polarised, light settings): from 13 s (28 atoms, 5×5×5 k-mesh) to 90 s (56 atoms, 64 k-points) on 16 vCPUs, summing to 4.7 min.", "LDA relaxation, 2 runs (28 atoms, 5×5×5 k-mesh, spin-polarised, 5 steps): 20 to 56 s each on 16 vCPUs (Intel Xeon).", "LDA single point with band energies (28 atoms, 5×5×5 k-mesh, bands at 47 k-points): 13 s on 16 vCPUs (Intel Xeon).", "Together these used 2.2 vCPU-hours."]}}